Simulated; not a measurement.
{"material": "amorphous Ga₂O₃", "defect": "interstitial N", "method": "These results are calculated by density functional theory, in the hybrid HSE06 unless a key names another functional. The film is modelled by 6 periodic cells, with no surface, which were chosen from 8 for a low energy and a wide gap. First the learned potential PET-MAD-S 1.6 quenched them from the melt at about 50 K/ps, with springs to keep hot anions from pairing. r²SCAN then aged each by keeping whichever of over 100 local disturbances lowered it, and r²SCAN+rVV10 relaxed it to zero stress. Plain r²SCAN then relaxed its atoms once more. Each site is a random hollow of a cell. The film only relaxes about the defect, and isn't melted or annealed with it, so an impurity that was there during growth may be bonded otherwise. The search can move the defect by a bond or more, and to another place at each charge. Our plane-wave PAW DFT code relaxed each charge at fixed volume and spin, first in r²SCAN (500 eV) from distorted starts and from the neighbouring charges' structures, and then in HSE06 (450 eV) from the best of those, at the k-point (¼, ¼, ¼), with Γ too for the band edges. Spin–orbit coupling and zero-point motion are left out. Charged cells have Kumagai and Oba's correction, and vertical levels that of Gake et al., both in our own code, with the film's dielectric constants from perturbation theory in r²SCAN, at Γ in one to three of its cells.", "known_error": "In our tests, mostly on vacancies, H and main-group guests in oxides and nitrides, a site's thermodynamic level in HSE06 moved by 0.05 eV in VASP at the same structures (root mean square), by 0.2 in a cell four times as large, and by 0.2 with 60% more starts, which moved a mean of six sites by 0.1. Most hardly moved, and a few by 1 eV or more. Those starts moved HSE06's vertical levels by 0.4 eV, and formation energies in both HSE06 and r²SCAN by 0.2, apart from two sites in Si₃N₄. Where we compared them, HSE06's gaps of such cells lay from about 1.5 eV under measured ones (SiO₂ and AlN) to about 1 over (Nb₂O₅), so whether a level near an edge is in a real film's gap isn't settled.", "check_against_measurements": "In HSE06, eleven vertical levels in amorphous oxides were 0.9 eV from measured absorption, photoemission and detrapping energies (root mean square), which misses our bar of 0.6, though an absorption also has the attraction that these leave out. The error in a change was 1.2 eV, against 2.1 for predicting none. HSE06's thermodynamic levels in two silicate glasses failed against redox potentials in melts: under 80% of pairs were in order, and changes were worse than predicting none. A melt compensates each charge and these cells don't, and the errors follow the defect's charge, by about 1 eV for each unit.", "definitions": "A level is the Fermi level at which two relaxed charges are equal in energy, whatever barrier lies between them. A vertical level keeps the atoms of its first charge, and has no attraction between electron and hole. Each method's edges are its own highest filled and lowest empty levels of the same cell with nothing added. They can be tail states, and they and the film's own traps can lie on the miscoordinated atoms that a fast quench leaves. U is the level at which a charge gains an electron less that at which it loses one. It is given only at sites where every carrier is on or beside the defect, so its mean needn't be the difference of the mean levels. A carrier counts as spread if under about half of it lies in a sphere of 15 atoms' volume. So small a cell can't hold a shallow, hydrogen-like state. A state with no unpaired electron is spin-restricted. Each method has its own state of each charge, which is the lowest that it found, except that one with a spread carrier has to be 0.7 eV lower to count, and one with a carrier trapped elsewhere 0.5 eV. Charges that weren't tried can be lower, as the film itself can trap further carriers. A bond is any contact within 0.45 Å of the covalent radii's sum that no third atom bridges at over 80°. Formation energies have the Fermi level at the method's own valence edge, and exchange atoms with N₂ molecules. They leave out what the glass itself gained, where undoing the defect shows a gain.", "charges_tried": ["+1", "0", "−1", "−2", "−3"], "sites": 6, "levels": [{"charges": "+1/0", "above_valence_edge_in_hse06_ev": {"mean": 2.25, "standard_deviation": 0.43, "sites": 6}, "below_conduction_edge_in_hse06_ev": {"mean": 1.5, "standard_deviation": 0.44, "sites": 6}, "above_valence_edge_by_site_in_hse06_ev": [2.13, 1.8, 2.77, 2.82, 2.06, 1.94], "above_valence_edge_in_r2scan_ev": {"mean": 1.36, "standard_deviation": 0.44, "sites": 6}}, {"charges": "0/−1", "above_valence_edge_in_hse06_ev": {"mean": 2.79, "standard_deviation": 0.55, "sites": 6}, "below_conduction_edge_in_hse06_ev": {"mean": 0.96, "standard_deviation": 0.59, "sites": 6}, "above_valence_edge_by_site_in_hse06_ev": [2.25, 3.6, 2.83, 2.82, 2.13, 3.12], "above_valence_edge_in_r2scan_ev": {"mean": 1.95, "standard_deviation": 0.53, "sites": 6}, "notes_on_hse06": ["At 1 of the 6 sites neither charge is the lowest anywhere in the gap."]}, {"charges": "−1/−2", "above_valence_edge_in_hse06_ev": {"mean": 3.18, "standard_deviation": 0.52, "sites": 6}, "below_conduction_edge_in_hse06_ev": {"mean": 0.57, "standard_deviation": 0.47, "sites": 6}, "above_valence_edge_by_site_in_hse06_ev": [3.97, 2.58, 3.22, 3.03, 3.57, 2.71], "above_valence_edge_in_r2scan_ev": {"mean": 2.12, "standard_deviation": 0.5, "sites": 6}, "notes_on_hse06": ["At 3 of the 6 sites neither charge is the lowest anywhere in the gap.", "At 1 of the 6 sites it lies above the conduction edge, so charge −2 is at best metastable."]}, {"charges": "−2/−3", "above_valence_edge_in_hse06_ev": {"mean": 2.62, "standard_deviation": 0.37, "sites": 6}, "below_conduction_edge_in_hse06_ev": {"mean": 1.13, "standard_deviation": 0.37, "sites": 6}, "above_valence_edge_by_site_in_hse06_ev": [2.91, 3.13, 2.28, 2.3, 2.32, 2.8], "above_valence_edge_in_r2scan_ev": {"mean": 1.81, "standard_deviation": 0.38, "sites": 6}}, {"charges": "+1/−1", "above_valence_edge_in_hse06_ev": {"mean": 2.52, "standard_deviation": 0.31, "sites": 6}, "below_conduction_edge_in_hse06_ev": {"mean": 1.23, "standard_deviation": 0.35, "sites": 6}, "above_valence_edge_by_site_in_hse06_ev": [2.19, 2.7, 2.8, 2.82, 2.1, 2.53], "above_valence_edge_in_r2scan_ev": {"mean": 1.65, "standard_deviation": 0.32, "sites": 6}}, {"charges": "0/−2", "above_valence_edge_in_hse06_ev": {"mean": 2.99, "standard_deviation": 0.1, "sites": 6}, "below_conduction_edge_in_hse06_ev": {"mean": 0.76, "standard_deviation": 0.09, "sites": 6}, "above_valence_edge_by_site_in_hse06_ev": [3.11, 3.09, 3.02, 2.92, 2.85, 2.92], "above_valence_edge_in_r2scan_ev": {"mean": 2.03, "standard_deviation": 0.11, "sites": 6}, "notes_on_hse06": ["At 1 of the 6 sites neither charge is the lowest anywhere in the gap."]}, {"charges": "−1/−3", "above_valence_edge_in_hse06_ev": {"mean": 2.9, "standard_deviation": 0.28, "sites": 6}, "below_conduction_edge_in_hse06_ev": {"mean": 0.85, "standard_deviation": 0.22, "sites": 6}, "above_valence_edge_by_site_in_hse06_ev": [3.44, 2.86, 2.75, 2.67, 2.94, 2.76], "above_valence_edge_in_r2scan_ev": {"mean": 1.97, "standard_deviation": 0.29, "sites": 6}}, {"charges": "0/−3", "above_valence_edge_in_hse06_ev": {"mean": 2.86, "standard_deviation": 0.18, "sites": 6}, "below_conduction_edge_in_hse06_ev": {"mean": 0.88, "standard_deviation": 0.17, "sites": 6}, "above_valence_edge_by_site_in_hse06_ev": [3.04, 3.1, 2.78, 2.72, 2.67, 2.88], "above_valence_edge_in_r2scan_ev": {"mean": 1.96, "standard_deviation": 0.17, "sites": 6}}, {"charges": "+1/−3", "above_valence_edge_in_hse06_ev": {"mean": 2.71, "standard_deviation": 0.11, "sites": 6}, "below_conduction_edge_in_hse06_ev": {"mean": 1.04, "standard_deviation": 0.11, "sites": 6}, "above_valence_edge_by_site_in_hse06_ev": [2.81, 2.78, 2.77, 2.74, 2.52, 2.64], "above_valence_edge_in_r2scan_ev": {"mean": 1.81, "standard_deviation": 0.12, "sites": 6}}], "vertical_levels": [{"from_charge": "+1", "to_charge": "0", "above_valence_edge_in_hse06_ev": {"mean": 4.0, "standard_deviation": 0.47, "sites": 4}, "below_conduction_edge_in_hse06_ev": {"mean": -0.26, "standard_deviation": 0.46, "sites": 4}, "above_valence_edge_by_site_in_hse06_ev": [null, 3.4, 4.45, null, 3.87, 4.3], "notes_on_hse06": ["At 2 of the 6 sites there is no value, as a carrier lay away from the defect, the orbital nearest the gap wasn't the defect's, the changed state wasn't found on it, or a calculation failed. The mean leaves such sites out.", "At 3 of the 6 sites it lies within the conduction band."]}, {"from_charge": "0", "to_charge": "+1", "above_valence_edge_in_hse06_ev": {"mean": 0.18, "standard_deviation": 0.32, "sites": 6}, "below_conduction_edge_in_hse06_ev": {"mean": 3.57, "standard_deviation": 0.33, "sites": 6}, "above_valence_edge_by_site_in_hse06_ev": [0.31, 0.29, 0.36, 0.49, -0.41, 0.05], "notes_on_hse06": ["At 1 of the 6 sites it lies within the valence band."]}, {"from_charge": "0", "to_charge": "−1", "above_valence_edge_in_hse06_ev": {"mean": 4.71, "standard_deviation": 0.23, "sites": 5}, "below_conduction_edge_in_hse06_ev": {"mean": -0.95, "standard_deviation": 0.24, "sites": 5}, "above_valence_edge_by_site_in_hse06_ev": [4.82, null, 4.76, 4.81, 4.3, 4.85], "notes_on_hse06": ["At 5 of the 6 sites it lies within the conduction band.", "At 1 of the 6 sites there is no value, as a carrier lay away from the defect, the orbital nearest the gap wasn't the defect's, the changed state wasn't found on it, or a calculation failed. The mean leaves such sites out."]}, {"from_charge": "−1", "to_charge": "0", "above_valence_edge_in_hse06_ev": {"mean": 0.84, "standard_deviation": 0.69, "sites": 6}, "below_conduction_edge_in_hse06_ev": {"mean": 2.91, "standard_deviation": 0.72, "sites": 6}, "above_valence_edge_by_site_in_hse06_ev": [0.58, 2.02, 0.61, 1.26, 0.1, 0.48]}, {"from_charge": "−2", "to_charge": "−1", "above_valence_edge_in_hse06_ev": {"mean": 0.6, "standard_deviation": 0.3, "sites": 3}, "below_conduction_edge_in_hse06_ev": {"mean": 3.19, "standard_deviation": 0.3, "sites": 3}, "above_valence_edge_by_site_in_hse06_ev": [0.45, 0.39, 0.95, null, null, null], "notes_on_hse06": ["At 3 of the 6 sites there is no value, as a carrier lay away from the defect, the orbital nearest the gap wasn't the defect's, the changed state wasn't found on it, or a calculation failed. The mean leaves such sites out."]}, {"from_charge": "−2", "to_charge": "−3", "above_valence_edge_in_hse06_ev": {"mean": 4.27, "standard_deviation": 0.54, "sites": 6}, "below_conduction_edge_in_hse06_ev": {"mean": -0.52, "standard_deviation": 0.5, "sites": 6}, "above_valence_edge_by_site_in_hse06_ev": [4.48, 4.56, 5.08, 3.55, 4.01, 3.95], "notes_on_hse06": ["At 5 of the 6 sites it lies within the conduction band."]}, {"from_charge": "−3", "to_charge": "−2", "above_valence_edge_in_hse06_ev": {"mean": 1.11, "standard_deviation": 0.47, "sites": 6}, "below_conduction_edge_in_hse06_ev": {"mean": 2.64, "standard_deviation": 0.51, "sites": 6}, "above_valence_edge_by_site_in_hse06_ev": [0.95, 1.69, 0.78, 1.13, 0.48, 1.62]}], "u_by_charge_in_hse06_ev": {"0": {"mean": 0.54, "standard_deviation": 0.76, "sites": 6}, "−1": {"mean": 0.39, "standard_deviation": 1.05, "sites": 6}, "−2": {"mean": -0.56, "standard_deviation": 0.71, "sites": 6}}, "states_in_hse06": [{"charge": "+1", "sites_by_where_its_carriers_lie": {"on or beside the defect": 6}, "sites_where_it_is_the_lowest_of_the_charges_tried_somewhere_in_the_gap": 6, "sites_by_unpaired_electrons": {"0": 3, "2": 3}, "sites_by_element_with_most_spin": {"N": 3}, "sites_with_a_new_bond_between_anions": {"N–O": 6}, "spin_on_the_added_N_where_the_state_has_unpaired_electrons": {"mean": 1.2, "standard_deviation": 0.17, "sites": 3}, "bonds_of_the_added_N": {"Ga": {"mean_number": 1.7, "mean_length_angstrom": 2.09}, "O": {"mean_number": 1.2, "mean_length_angstrom": 1.28}}, "formation_energy_in_hse06_ev": {"mean": 1.54, "standard_deviation": 0.37, "sites": 6}, "formation_energy_in_r2scan_ev": {"mean": 2.24, "standard_deviation": 0.38, "sites": 6}}, {"charge": "0", "sites_by_where_its_carriers_lie": {"on or beside the defect": 6}, "sites_where_it_is_the_lowest_of_the_charges_tried_somewhere_in_the_gap": 5, "sites_by_unpaired_electrons": {"1": 6}, "sites_by_element_with_most_spin": {"N": 6}, "sites_with_a_new_bond_between_anions": {"N–O": 6}, "spin_on_the_added_N_where_the_state_has_unpaired_electrons": {"mean": 0.68, "standard_deviation": 0.08, "sites": 6}, "bonds_of_the_added_N": {"Ga": {"mean_number": 2.0, "mean_length_angstrom": 1.98}, "O": {"mean_number": 1.0, "mean_length_angstrom": 1.33}}, "formation_energy_in_hse06_ev": {"mean": 3.8, "standard_deviation": 0.55, "sites": 6}, "formation_energy_in_r2scan_ev": {"mean": 3.6, "standard_deviation": 0.53, "sites": 6}}, {"charge": "−1", "sites_by_where_its_carriers_lie": {"on or beside the defect": 6}, "sites_where_it_is_the_lowest_of_the_charges_tried_somewhere_in_the_gap": 2, "sites_by_unpaired_electrons": {"0": 6}, "sites_with_a_new_bond_between_anions": {"N–O": 6}, "bonds_of_the_added_N": {"Ga": {"mean_number": 2.7, "mean_length_angstrom": 1.93}, "O": {"mean_number": 1.0, "mean_length_angstrom": 1.45}}, "formation_energy_in_hse06_ev": {"mean": 6.59, "standard_deviation": 0.59, "sites": 6}, "formation_energy_in_r2scan_ev": {"mean": 5.55, "standard_deviation": 0.59, "sites": 6}}, {"charge": "−2", "sites_by_where_its_carriers_lie": {"on or beside the defect": 6}, "sites_where_it_is_the_lowest_of_the_charges_tried_somewhere_in_the_gap": 1, "sites_by_unpaired_electrons": {"1": 6}, "sites_by_element_with_most_spin": {"N": 6}, "spin_on_the_added_N_where_the_state_has_unpaired_electrons": {"mean": 0.88, "standard_deviation": 0.01, "sites": 6}, "bonds_of_the_added_N": {"Ga": {"mean_number": 3.0, "mean_length_angstrom": 1.95}}, "formation_energy_in_hse06_ev": {"mean": 9.77, "standard_deviation": 0.57, "sites": 6}, "formation_energy_in_r2scan_ev": {"mean": 7.67, "standard_deviation": 0.6, "sites": 6}}, {"charge": "−3", "sites_where_it_is_the_lowest_of_the_charges_tried_somewhere_in_the_gap": 6, "sites_by_unpaired_electrons": {"0": 6}, "bonds_of_the_added_N": {"Ga": {"mean_number": 3.5, "mean_length_angstrom": 1.91}}, "formation_energy_in_hse06_ev": {"mean": 12.39, "standard_deviation": 0.58, "sites": 6}, "formation_energy_in_r2scan_ev": {"mean": 9.48, "standard_deviation": 0.64, "sites": 6}}], "film": {"cells": 6, "atoms_in_a_cell": {"Ga": 42, "O": 63}, "atoms_of_all_its_cells_by_number_of_bonds_in_r2scan": {"Ga": {"4": 111, "5": 120, "6": 21}, "O": {"2": 10, "3": 322, "4": 46}}, "density_in_r2scan_rvv10_g_per_cm3": 5.35, "static_dielectric_constant_in_r2scan": 11.3, "electronic_dielectric_constant_in_r2scan": 3.55, "gap_in_hse06_ev": 3.75, "gap_in_r2scan_ev": 2.55, "cells_found_to_trap_one_hole_stably_with_nothing_added_in_hse06": "6 of 6", "level_of_that_hole_above_valence_edge_in_hse06_ev": {"mean": 0.84, "standard_deviation": 0.19, "sites": 6}, "cells_found_to_trap_one_electron_stably_with_nothing_added_in_hse06": "0 of 6"}, "run_times": ["a batch of r²SCAN relaxations in our DFT code, 252 runs (105 to 106 atoms): 14 to 1,487 s each on 16 vCPUs (AMD EPYC, Intel Xeon).", "a batch of r²SCAN single points in our DFT code, 6 runs (105 atoms): 9 to 13 s each on 16 vCPUs (AMD EPYC).", "a batch of HSE06 relaxations in our DFT code, 45 runs (2 to 106 atoms): 13 to 745 s each on 16 vCPUs (AMD EPYC).", "a batch of HSE06 single points in our DFT code, 12 runs (105 to 106 atoms): 29 to 1,703 s each on 16 vCPUs (AMD EPYC)."]}